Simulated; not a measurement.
{"formula": "Y2CuInS4", "space_group": "Cmcm", "property": "Seebeck coefficient against doping and temperature", "of": {"carriers": "electrons"}, "method": {"name": "Boltzmann equation at a constant relaxation time, on r²SCAN's bands with spin–orbit coupling", "program": "The DFT code and BoltzTraP2 26.3.1", "known_error": "In our tests on 18 doped crystals with gaps under 1 eV in r²SCAN, it missed 76 measured coefficients by 24 μV/K in the median, and nine in ten by under 100. Our checks add no k-points between the lines that a note describes, so a value can occasionally be off by several times what they show, above all where many bands cross near an edge, as in a supercell."}, "notes": ["Each mass is that of one parabolic band with as many electrons and the same conductivity or Seebeck coefficient. Those are of the electrons alone, and count the undoped crystal's own among them.", "While one sign of carrier conducts, the coefficient depends on how the relaxation time changes with energy, and not on its length. The second set of values has scattering in proportion to the density of states, which in doped crystals missed measurements by more, nearly always falling short, and sometimes had the wrong sign.", "The highest power factor is sought among the dopings of 10¹⁷ to 10²¹ per cm³ that give the coefficient the carriers' own sign, and leave the Fermi level within 0.5 eV of the gap.", "Doping only moves the Fermi level in the static crystal's bands, which is crude at 10²¹ per cm³. Phonon drag and polarons are left out, and whether the crystal can be so doped or so heated isn't calculated.", "The remaining notes are on the crystal's structure and ground state.", "r²SCAN puts Cu's and Ag's filled d levels too high, so such a compound's gap is typically 0.6 to 1.1 eV too narrow, and can close."], "caution": "Some of these results are doubtful; see the notes after them.", "structure": {"cell": {"a": 3.938, "b": 13.496, "c": 13.704}, "sites": [["Y", "8f", 0, 0.3655, 0.0621], ["Cu", "4c", 0, 0.8344, 0.25], ["In", "4c", 0, 0.1043, 0.25], ["S", "4a", 0, 0, 0], ["S", "4c", 0, 0.4297, 0.25], ["S", "8f", 0, 0.2631, 0.6112]], "relaxed_in": "r²SCAN", "starting_structure": "a calculated one from the Alexandria database"}, "values": {"net_doping_per_cm3": [1e+18, 1e+19, 1e+20, 1e+21], "seebeck_coefficient_microvolt_per_K": {"300 K": [-493, -300, -138, -28], "600 K": [-596, -399, -210, -54], "900 K": [-441, -443, -252, -76]}, "seebeck_coefficient_with_scattering_by_density_of_states_microvolt_per_K": {"300 K": [-422, -229, -81, -18], "600 K": [-533, -338, -163, -39], "900 K": [-368, -396, -214, -62]}, "seebeck_coefficient_by_axis_microvolt_per_K": {"a": {"300 K": [-501, -308, -144, -30], "600 K": [-604, -407, -217, -59], "900 K": [-509, -452, -259, -83]}, "b": {"300 K": [-486, -292, -130, -18], "600 K": [-584, -388, -199, -30], "900 K": [-318, -424, -234, -43]}, "c": {"300 K": [-440, -244, -60, null], "600 K": [-504, -308, -112, null], "900 K": [101, -326, -148, null]}}, "conductivity_over_relaxation_time_1e18_per_ohm_m_s": {"300 K": [0.043, 0.42, 4.0, 33], "600 K": [0.039, 0.39, 3.8, 32], "900 K": [0.054, 0.37, 3.6, 31]}, "conductivity_over_relaxation_time_by_axis_1e18_per_ohm_m_s": {"a": {"300 K": [0.089, 0.89, 8.8, 79], "600 K": [0.086, 0.86, 8.6, 79], "900 K": [0.12, 0.84, 8.3, 77]}, "b": {"300 K": [0.031, 0.31, 2.8, 19], "600 K": [0.027, 0.26, 2.5, 17], "900 K": [0.039, 0.23, 2.2, 15]}, "c": {"300 K": [0.0079, 0.075, 0.46, null], "600 K": [0.004, 0.039, 0.28, null], "900 K": [0.0061, 0.024, 0.19, null]}}, "undoped_seebeck_coefficient_microvolt_per_K": {"600 K": -113, "900 K": -132}, "undoped_seebeck_coefficient_with_scattering_by_density_of_states_microvolt_per_K": {"600 K": 59, "900 K": -56}, "undoped_seebeck_coefficient_by_axis_microvolt_per_K": {"a": {"600 K": -341, "900 K": -277}, "b": {"600 K": 164, "900 K": 62}, "c": {"600 K": 496, "900 K": 435}}, "undoped_conductivity_over_relaxation_time_1e18_per_ohm_m_s": {"600 K": 0.0014, "900 K": 0.038}, "undoped_conductivity_over_relaxation_time_by_axis_1e18_per_ohm_m_s": {"a": {"600 K": 0.0024, "900 K": 0.073}, "b": {"600 K": 0.0013, "900 K": 0.032}, "c": {"600 K": 0.00033, "900 K": 0.0079}}, "undoped_carriers_of_each_sign_per_cm3": {"600 K": 1.9e+16, "900 K": 6.1e+17}, "fermi_level_above_the_conduction_band_bottom_eV": {"300 K": [-0.08, -0.02, 0.07, 0.31], "600 K": [-0.22, -0.1, 0.03, 0.31], "900 K": [-0.37, -0.21, -0.02, 0.3]}, "conductivity_mass_in_electron_masses": {"300 K": [0.66, 0.67, 0.7, 0.86], "600 K": [0.72, 0.72, 0.74, 0.88], "900 K": [0.77, 0.77, 0.79, 0.91]}, "seebeck_mass_in_electron_masses": {"300 K": [1.0, 1.0, 1.2, 0.92], "600 K": [1.1, 1.1, 1.1, 0.91], "900 K": [1.1, 1.1, 1.1, 0.88]}, "highest_power_factor_over_relaxation_time_1e10_W_per_m_K2_s": {"300 K": 7.8, "600 K": 18, "900 K": 28}, "doping_at_that_power_factor_per_cm3": {"300 K": 1e+20, "600 K": 2e+20, "900 K": 3e+20}, "seebeck_coefficient_at_that_power_factor_microvolt_per_K": {"300 K": -118, "600 K": -153, "900 K": -166}, "gap_of_these_bands_eV": 0.84}, "ground_state": {"method": "r²SCAN", "program": "dft", "energy_above_hull_meV_per_atom": 50, "magnetic_order": "none"}, "notes_on_the_results": {"notes": ["The undoped crystal's own electrons and holes change the coefficient by 10 μV/K or more up to 10¹⁸ per cm³ at 900 K, and the second set's often at heavier doping and lower temperature too. Those values hang on the gap, and on giving electrons and holes the same relaxation time. r²SCAN usually makes a gap too narrow. HSE06 gives these bands a gap of 1.35 eV.", "The bands have a gap of 0.84 eV, against a gap of 0.84 eV without spin–orbit coupling.", "The sums count the calculated bands' states within 1.2 eV of the band edges, with BoltzTraP2's limit on the Fermi function's argument (fd._FD_XMAX) set to 60. For the second set, our script finds the mean squared velocity at each energy in bins of 0.005 meV, on up to eight randomly shifted k-meshes.", "BoltzTraP2 interpolated the bands from 266 k-points that symmetry leaves distinct, and misses further points near the edges by about 1 meV. The crystal's lattice planes lie up to 13.7 Å apart, so each k-point near a band edge was put on a line of 12 across the zone, at right angles to those planes. As a check, the sums were repeated with lines of half as many, and with a Fourier series that is smoother from one line to the next, each time with other random shifts. That changes the given tables of Seebeck coefficients and conductivities by 5% or less, with a coefficient's size taken as at least 86 μV/K and at most 500. Any that it changes by over 5%, or doesn't give, is null, as is an axis's coefficient wherever its conductivity is. So is any mass or power factor that rests on one, or itself changes by over 10%, or whose best doping isn't settled.", "The undoped values hang on the gap, and the coefficient above all on the assumption that electrons and holes have the same relaxation time. At 600 K the two sets disagree even in its sign, so the bands alone don't settle it. At 600 K they hold only for a perfect crystal, since a real one's defects can outnumber so few carriers. At 300 K so few carriers cross the gap that they aren't given.", "The values without an axis are for grains of all orientations side by side. It can conduct under 5% as well along c as it does at best, so the coefficient there is of little use, and a few carriers of the other sign can set it."]}, "run_times": {"this_property": ["r²SCAN+SOC single point with band energies, 3 runs (16 atoms, 80 k-points): from 44 s (bands at 55 k-points) to 1.7 min (bands at 102 k-points) on 16 vCPUs (Intel Xeon), summing to 3.4 min.", "r²SCAN+SOC single point with band energies (16 atoms, 80 k-points, bands at 115 k-points): 3.0 min on 16 vCPUs (Intel Xeon).", "BoltzTraP2, band interpolation and Boltzmann transport, 3 runs (16 atoms, 10 bands): from 10 s (266 irreducible k-points) to 13 s (200 irreducible k-points) on 4 vCPUs (AMD EPYC), summing to 34 s.", "Together these used 1.7 vCPU-hours."]}}